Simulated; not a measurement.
{"formula": "AsTeSe2", "space_group": "P1", "property": "Pockels effect", "method": {"name": "r²SCAN perturbation theory for χ⁽²⁾, the Raman tensors and the Born charges, and r²SCAN+rVV10 finite displacements for the vibrations at Γ, in a clamped cell at 0 K and at low optical frequency", "program": "The DFT code, with our own scripts for combining those by Veithen, Gonze and Ghosez's formula", "known_error": "In our tests on three crystals whose gaps in r²SCAN are under 1.5 eV, CdSe's r was 0.9 times the measured one, GaAs's 1.4 times, and CuCl's had the wrong sign."}, "notes": ["r is in Voigt's notation, with x along a and y in the plane of a and b. Symmetry gives the entries that aren't listed, and all change sign in the inverted crystal.", "Each largest value is over all polarisations of the light and directions of the field. The field's sense, which isn't given, is the one that makes r positive, and its parts' signs follow that.", "A field E changes the refractive index n by −n³rE/2.", "The electrons' and the ions' parts are given for the six largest entries only.", "The values leave out spin–orbit coupling.", "The remaining notes are on the crystal's structure and ground state.", "Without spin–orbit coupling, a narrow gap in r²SCAN+rVV10 of a compound of Sb, Te, Hg or Tl can be too wide as well as too narrow."], "caution": "The crystal's structure or ground state is in some doubt; see the notes after the results.", "values": {"largest_r_pm_per_V": 8.93, "largest_n3r_pm_per_V": 182, "largest_n3r_over_the_permittivity_along_the_field_pm_per_V": 19.7, "of_the_largest_r": {"light_polarised": "at θ = 79° from z and φ = 22° from x", "field": "at θ = 80° from z and φ = 44° from x", "electrons_part_pm_per_V": 4.02, "ions_part_pm_per_V": 4.91, "clamped_permittivity_along_the_field": 9.7, "vibrations_that_give_most": [{"frequency_cm-1": 32, "part_pm_per_V": 1.5, "kinetic_energy": "40% on Se, 34% on Te and 26% on As"}, {"frequency_cm-1": 212, "part_pm_per_V": 1.03, "kinetic_energy": "50% on Se and 46% on As"}, {"frequency_cm-1": 210, "part_pm_per_V": 0.94, "kinetic_energy": "65% on Se and 32% on Te"}]}, "of_the_largest_n3r": {"light_polarised": "at θ = 73° from z and φ = 36° from x", "field": "at θ = 78° from z and φ = 49° from x", "refractive_index": 2.792, "r_pm_per_V": 8.35, "electrons_part_pm_per_V": 3.96, "ions_part_pm_per_V": 4.39, "vibrations_that_give_most": [{"frequency_cm-1": 32, "part_pm_per_V": 1.29, "kinetic_energy": "40% on Se, 34% on Te and 26% on As"}, {"frequency_cm-1": 212, "part_pm_per_V": 0.96, "kinetic_energy": "50% on Se and 46% on As"}]}, "of_the_largest_n3r_over_the_permittivity": {"light_polarised": "at θ = 78° from z and φ = 33° from x", "field": "at θ = 86° from z and φ = 25° from x", "refractive_index": 2.752, "r_pm_per_V": 7.93, "electrons_part_pm_per_V": 4.29, "ions_part_pm_per_V": 3.64, "clamped_permittivity_along_the_field": 8.39, "vibrations_that_give_most": [{"frequency_cm-1": 32, "part_pm_per_V": 1.02, "kinetic_energy": "40% on Se, 34% on Te and 26% on As"}, {"frequency_cm-1": 210, "part_pm_per_V": 0.8, "kinetic_energy": "65% on Se and 32% on Te"}]}, "r_pm_per_V": {"r11": -6.84, "r12": -3.79, "r62": -3.39, "r53": -3.33, "r21": -2.4, "r52": -2.19, "r43": 1.22, "r31": -1.21, "r63": -0.95, "r32": 0.8, "r33": 0.49, "r41": -0.44, "r22": -0.44, "r61": -0.42, "r23": 0.28, "r51": 0.26, "r42": 0.2, "r13": 0.09}, "electrons_parts_pm_per_V": {"r11": -4.38, "r12": 0.01, "r62": -3.0, "r53": -0.02, "r21": -2.28, "r52": -0.59}, "ions_parts_pm_per_V": {"r11": -2.46, "r12": -3.8, "r62": -0.4, "r53": -3.31, "r21": -0.12, "r52": -1.6}, "refractive_indices_for_light_polarised": {"at θ = 82° from z and φ = −14° from x": 2.556, "at θ = 53° from z and φ = −110° from x": 2.838, "at θ = 38° from z and φ = 87° from x": 3.123}}, "structure": {"cell": {"a": 4.731, "b": 6.494, "c": 9.32, "alpha": 83.84, "beta": 103.87, "gamma": 113.53}, "sites": [["As", "1a", 0, 0, 0], ["As", "1a", 0.3457, 0.4919, 0.7896], ["Te", "1a", 0.1882, 0.0903, 0.4046], ["Te", "1a", 0.127, 0.4928, 0.3755], ["Se", "1a", -0.1098, 0.4771, 0.5986], ["Se", "1a", 0.0659, 0.3917, -0.0098], ["Se", "1a", 0.5315, 0.8936, 0.8015], ["Se", "1a", 0.7211, 0.8827, 0.1993]], "relaxed_in": "r²SCAN+rVV10", "starting_structure": "a calculated one from the Alexandria database"}, "ground_state": {"method": "r²SCAN+rVV10", "program": "dft", "energy_above_hull_meV_per_atom": 67, "magnetic_order": "none"}, "notes_on_the_results": {"notes": ["The electrons' response keeps r²SCAN's own gap, which is about 1.1 eV on its k-mesh, though a mesh can miss the band edges. The cell is clamped, as above its acoustic resonances, so the part that a piezoelectric strain adds is left out.", "The remaining notes are on the crystal's structure and ground state.", "The crystal's relaxation moved far from the starting structure."]}, "run_times": {"this_property": ["r²SCAN DFPT Raman tensors and χ⁽²⁾ with their ground state (8 atoms, 60 k-points, 192-point k-mesh for the density and further k-points of its own for the field's response): 8.1 min on 16 vCPUs (AMD EPYC).", "r²SCAN+rVV10 finite-difference Γ-point phonons with their ground state (8 atoms, 105 k-points): 5.0 min on 16 vCPUs (AMD EPYC).", "r²SCAN DFPT permittivity and Born charges with their ground state (8 atoms, 105 k-points, further k-points of its own for the field's response): 82 s on 16 vCPUs (AMD EPYC).", "Together these used 3.8 vCPU-hours."]}}